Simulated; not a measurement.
{"material": "amorphous SiO₂/largely crystalline HfO₂ with an oxide layer of 75% Ta and 25% Be", "family": "dipole layers between amorphous silica and largely crystalline hafnia", "design": {"dopant": "Ta", "codopant": "Be", "share": 25}, "added_cations_1e14_per_cm2": {"Be": 1.81, "Ta": 5.44}, "method": "Learned potentials made this structure. NEP89 quenched the two films, and PET-MAD relaxed them, and then, with every mass set to 25 u, melted the middle of the stack at 5000 K, held it at 3200 K for 4.5 ps, cooled it to 1400 K in 9 ps and then to 100 K, and relaxed it. r²SCAN at 500 eV (PAW, Γ point, dipole correction) then relaxed it for up to 12 steps, towards 0.12 eV/Å. Atoms tagged 0 stayed where the potentials put them, and those tagged 2 moved as one body. The undoped stacks' and crystalline oxides' values were calculated beforehand in the DFT code, with the same PAW files. A threshold shift is the vacuum step of a blank, which is the same stack with a layer of HfO₂, less this stack's.", "check_against_measurements": "This method missed its check: for six elements, differences between mean shifts were 0.32 V off, where 0.25 was allowed and predicting no change gives 0.44. That supports a large change's direction, and not its size. The other quantities are unchecked. No measured shift was compared for Be.", "limits": "There is no silicon channel, gate metal or fixed charge, and the layer was put at the interface by hand. The potentials have no explicit long-range electrostatics. PET-MAD's energies favour large dipoles more than r²SCAN's do, so it probably exaggerates differences between layers. The slab's free faces can set its gap. The melt's height is fixed by an assumed volume for each oxide, which the added thickness mostly repeats.", "note": "This is one small glass. Its step scatters from glass to glass by 0.6 to 1.2 V, depending on the layer, so only the mean of many is a prediction. A state's shares are as the DFT code divides it among the atoms, and another division would give other shares.", "zero_of_the_shifts": "The blank only adds HfO₂ to HfO₂, which should shift nothing, yet its vacuum step lies 0.26 ± 0.05 V from that of the stack with no layer, for an unknown cause. So the zero of these shifts is unsure by about that much, and those from the blank were mostly more negative than the measured ones. This layer's mean shift is negative from the blank and positive from the stack with no layer, so the calculation doesn't show which way it moves a threshold.", "threshold_shift_of_all_cells_V": {"mean": -0.051, "standard_error": 0.069, "cells": 128, "mean_from_the_stack_with_no_layer": 0.214}, "r2SCAN": {"vacuum_step_hafnia_less_silica_eV": -1.033, "slab_gap_eV": 3.51, "highest_filled_state_shares": {"Si": 0.0, "O": 0.95, "Hf": 0.04, "Ta": 0.0, "Be": 0.0}, "lowest_empty_state_shares": {"Si": 0.01, "O": 0.36, "Hf": 0.05, "Ta": 0.58, "Be": 0.0}, "threshold_shift_V": -0.44, "largest_force_left_eV_per_angstrom": 0.082, "dopants": {"Be": {"effective_coordination_number": 3.42, "oxygen_bond_angstrom": 1.605, "share_of_its_oxygens_on_Si": 0.14, "share_of_its_oxygens_on_Hf": 0.57}, "Ta": {"effective_coordination_number": 4.74, "oxygen_bond_angstrom": 1.917, "share_of_its_oxygens_on_Si": 0.27, "share_of_its_oxygens_on_Hf": 0.5}}, "Si_O_Si_bridges": 44, "oxygens_on_one_Si": 8, "O_O_bonds": 0}, "structure_from_the_learned_potentials": {"cell_angstrom": [10.5, 10.5, 29.0], "elements": "Si Si O O O O O Si O O Si O O O Si O O O Si O O Si Si O O O O Si O O O O Si O Si O Si O Si O O O O O Si O Si Si Si O O Si Si O O O O O O Si O O O O O Si O Si Si O Si O O O O Hf O Hf Hf Hf O O O O O O Hf Hf Hf O O O Hf Hf Hf O O O O O Hf O O O O Hf Hf O O Hf O Hf O O O Hf Hf O O O Hf Hf O O Hf O Hf Hf O Hf O Hf O O O O O O O O O O O O O Ta Ta Ta Ta O O O O O Be O O O O Be Ta O O O O O O Ta O", "tags": "0001110101000000110010010001101100011110110111111000000001011011000101102221221221121121121221121121222211112222121212121211112221221111111122221111111111111111111111111", "positions_angstrom": [[7.484, 8.54, 6.119], [7.099, 0.85, 6.107], [1.597, 6.34, 5.776], [5.92, 0.807, 11.982], [5.675, 3.735, 12.122], [8.294, 10.322, 11.448], [4.735, 9.194, 8.785], [3.187, 8.296, 11.362], [6.748, 2.186, 5.241], [0.258, 0.738, 10.945], [2.865, 2.581, 6.244], [6.34, 3.605, 7.351], [8.898, 7.745, 6.165], [1.711, 3.65, 5.807], [1.023, 4.974, 6.418], [5.766, 0.5, 7.007], [3.16, 4.867, 12.255], [0.688, 6.661, 14.664], [5.43, 6.338, 5.882], [4.28, 2.982, 5.604], [7.487, 2.416, 10.698], [6.027, 9.98, 8.257], [9.657, 0.68, 7.937], [10.067, 3.161, 11.368], [5.428, 6.012, 7.497], [2.886, 7.628, 7.733], [1.308, 4.886, 8.02], [3.051, 1.823, 14.565], [1.753, 6.068, 10.229], [9.919, 5.189, 6.226], [6.663, 0.277, 9.484], [10.462, 5.599, 12.554], [6.574, 5.019, 8.134], [10.076, 2.051, 8.732], [5.82, 3.424, 5.81], [1.695, 2.792, 10.058], [7.095, 0.865, 10.899], [3.646, 1.205, 13.173], [3.195, 5.506, 10.788], [6.456, 7.503, 5.453], [3.933, 1.623, 10.422], [9.849, 5.276, 9.959], [7.07, 8.876, 7.667], [2.151, 7.955, 12.562], [6.898, 3.9, 11.074], [6.516, 4.702, 9.714], [9.637, 4.716, 11.452], [4.306, 0.719, 11.78], [9.783, 9.975, 10.675], [3.097, 2.569, 7.843], [2.08, 8.963, 5.647], [1.762, 10.338, 6.478], [2.645, 7.499, 6.129], [8.332, 1.097, 7.127], [2.472, 10.2, 7.921], [7.482, 9.965, 5.307], [10.321, 6.966, 8.177], [2.381, 8.764, 10.037], [4.007, 6.961, 5.439], [0.603, 5.858, 9.117], [4.045, 9.623, 11.692], [2.395, 1.121, 5.723], [9.469, 10.011, 9.076], [3.743, 4.316, 9.776], [0.201, 0.15, 6.807], [9.241, 6.435, 7.056], [7.943, 5.784, 7.747], [0.234, 2.202, 10.246], [3.154, 8.936, 8.655], [10.372, 8.677, 11.371], [3.183, 2.798, 9.474], [5.884, 4.93, 5.155], [5.499, 4.236, 21.829], [5.501, 7.737, 21.822], [8.026, 0.743, 22.023], [0.636, 7.706, 19.544], [8.023, 7.741, 22.02], [4.242, 0.736, 23.406], [5.704, 7.771, 19.663], [9.492, 4.239, 23.418], [2.772, 7.733, 22.013], [6.547, 1.142, 15.515], [4.436, 5.968, 19.068], [0.252, 0.749, 21.825], [4.719, 2.768, 18.748], [8.592, 3.322, 15.365], [4.244, 4.234, 23.412], [5.34, 0.968, 19.717], [6.084, 7.34, 14.929], [5.532, 2.488, 23.786], [1.52, 1.255, 14.756], [0.248, 4.237, 21.835], [9.492, 7.74, 23.407], [8.133, 4.504, 16.919], [0.117, 3.992, 19.69], [3.093, 2.482, 23.841], [1.361, 9.455, 20.161], [9.754, 1.944, 19.391], [0.284, 9.491, 23.769], [6.25, 4.388, 17.581], [1.66, 9.487, 22.302], [0.25, 7.735, 21.824], [2.776, 0.74, 22.016], [3.093, 9.484, 23.827], [1.01, 5.838, 20.174], [0.964, 0.89, 19.57], [5.703, 4.393, 19.524], [5.428, 0.456, 17.773], [8.342, 5.995, 23.84], [9.496, 0.741, 23.41], [5.503, 0.747, 21.827], [1.656, 2.487, 22.315], [1.575, 7.095, 17.824], [5.532, 9.488, 23.774], [4.707, 7.771, 16.146], [6.908, 5.989, 22.311], [3.53, 10.283, 17.583], [8.024, 4.24, 22.032], [7.427, 6.198, 15.899], [3.094, 5.99, 23.838], [3.563, 6.866, 17.49], [6.911, 9.491, 22.31], [1.608, 2.631, 20.216], [7.884, 8.811, 15.498], [8.478, 7.708, 17.106], [6.881, 2.494, 20.113], [4.241, 7.734, 23.401], [1.656, 5.984, 22.314], [8.345, 9.49, 23.838], [5.529, 2.422, 16.793], [0.282, 5.991, 23.786], [6.908, 2.491, 22.317], [6.878, 7.696, 18.106], [8.732, 4.168, 18.899], [6.358, 9.619, 20.172], [4.041, 8.559, 18.629], [9.635, 5.996, 17.071], [6.739, 6.026, 20.235], [1.483, 0.563, 17.632], [5.446, 3.569, 15.091], [8.344, 2.489, 23.845], [5.532, 5.988, 23.778], [0.284, 2.486, 23.789], [2.772, 4.236, 22.029], [8.648, 0.657, 13.983], [0.895, 10.368, 15.808], [1.02, 5.357, 16.513], [8.317, 1.505, 15.695], [4.568, 4.308, 13.575], [8.062, 4.751, 11.816], [2.892, 5.419, 16.298], [6.26, 8.846, 13.51], [5.094, 6.058, 13.851], [0.522, 4.253, 15.113], [8.272, 2.542, 19.05], [4.02, 6.942, 10.938], [8.842, 7.806, 13.169], [9.64, 0.28, 16.481], [3.014, 3.39, 14.301], [0.423, 5.246, 13.993], [0.339, 7.785, 13.138], [2.352, 9.255, 16.164], [3.787, 1.41, 15.983], [9.604, 8.368, 18.597], [3.38, 0.571, 19.416], [7.683, 2.26, 17.516], [0.214, 9.262, 14.321], [8.001, 9.382, 13.681], [0.94, 4.113, 17.884]]}, "structure_after_r2SCAN": {"cell_angstrom": [10.5, 10.5, 29.0], "elements": "Si Si O O O O O Si O O Si O O O Si O O O Si O O Si Si O O O O Si O O O O Si O Si O Si O Si O O O O O Si O Si Si Si O O Si Si O O O O O O Si O O O O O Si O Si Si O Si O O O O Hf O Hf Hf Hf O O O O O O Hf Hf Hf O O O Hf Hf Hf O O O O O Hf O O O O Hf Hf O O Hf O Hf O O O Hf Hf O O O Hf Hf O O Hf O Hf Hf O Hf O Hf O O O O O O O O O O O O O Ta Ta Ta Ta O O O O O Be O O O O Be Ta O O O O O O Ta O", "tags": "0001110101000000110010010001101100011110110111111000000001011011000101102221221221121121121221121121222211112222121212121211112221221111111122221111111111111111111111111", "positions_angstrom": [[7.484, 8.54, 6.119], [7.099, 0.85, 6.107], [1.597, 6.34, 5.776], [5.893, 0.828, 11.95], [5.612, 3.808, 12.08], [8.277, 10.346, 11.39], [4.735, 9.194, 8.785], [3.134, 8.353, 11.367], [6.748, 2.186, 5.241], [0.252, 0.727, 10.916], [2.865, 2.581, 6.244], [6.34, 3.605, 7.351], [8.898, 7.745, 6.165], [1.711, 3.65, 5.807], [1.023, 4.974, 6.418], [5.766, 0.5, 7.007], [3.036, 4.899, 12.16], [0.558, 6.738, 14.599], [5.43, 6.338, 5.882], [4.28, 2.982, 5.604], [7.451, 2.45, 10.683], [6.027, 9.98, 8.257], [9.657, 0.68, 7.937], [10.054, 3.147, 11.37], [5.428, 6.012, 7.497], [2.886, 7.628, 7.733], [1.308, 4.886, 8.02], [2.88, 1.942, 14.44], [1.721, 6.147, 10.185], [9.919, 5.189, 6.226], [6.655, 0.302, 9.462], [10.433, 5.632, 12.481], [6.574, 5.019, 8.134], [10.076, 2.051, 8.732], [5.82, 3.424, 5.81], [1.693, 2.812, 10.063], [7.071, 0.901, 10.872], [3.604, 1.369, 13.088], [3.155, 5.574, 10.721], [6.456, 7.503, 5.453], [3.956, 1.682, 10.372], [9.84, 5.22, 9.916], [7.07, 8.876, 7.667], [2.091, 8.015, 12.559], [6.862, 3.932, 11.07], [6.494, 4.733, 9.71], [9.615, 4.703, 11.423], [4.277, 0.788, 11.741], [9.764, 9.98, 10.624], [3.097, 2.569, 7.843], [2.08, 8.963, 5.647], [1.762, 10.338, 6.478], [2.645, 7.499, 6.129], [8.332, 1.097, 7.127], [2.472, 10.2, 7.921], [7.482, 9.965, 5.307], [10.321, 6.966, 8.177], [2.355, 8.797, 10.023], [4.007, 6.961, 5.439], [0.582, 5.852, 9.1], [3.958, 9.704, 11.698], [2.395, 1.121, 5.723], [9.444, 9.999, 9.038], [3.708, 4.382, 9.716], [0.201, 0.15, 6.807], [9.241, 6.435, 7.056], [7.943, 5.784, 7.747], [0.238, 2.204, 10.244], [3.154, 8.936, 8.655], [10.336, 8.655, 11.263], [3.173, 2.847, 9.456], [5.884, 4.93, 5.155], [5.161, 4.435, 21.666], [5.163, 7.936, 21.66], [7.688, 0.942, 21.861], [0.368, 7.9, 19.394], [7.685, 7.94, 21.858], [3.904, 0.936, 23.244], [5.425, 7.964, 19.484], [9.154, 4.438, 23.256], [2.434, 7.932, 21.851], [6.317, 1.239, 15.375], [4.167, 6.201, 18.774], [-0.086, 0.948, 21.662], [4.432, 2.943, 18.581], [8.333, 3.455, 15.164], [3.906, 4.434, 23.249], [5.085, 1.156, 19.586], [5.879, 7.504, 14.762], [5.194, 2.688, 23.624], [1.371, 1.307, 14.543], [-0.09, 4.436, 21.673], [9.154, 7.939, 23.244], [7.893, 4.642, 16.729], [-0.17, 4.181, 19.55], [2.755, 2.682, 23.678], [1.071, 9.658, 19.986], [9.461, 2.112, 19.222], [-0.054, 9.69, 23.607], [6.026, 4.533, 17.449], [1.322, 9.686, 22.139], [-0.088, 7.934, 21.662], [2.438, 0.939, 21.853], [2.755, 9.684, 23.665], [0.704, 6.028, 20.019], [0.673, 1.089, 19.396], [5.35, 4.611, 19.326], [5.207, 0.614, 17.662], [8.004, 6.194, 23.677], [9.158, 0.94, 23.247], [5.165, 0.946, 21.664], [1.318, 2.686, 22.152], [1.296, 7.241, 17.683], [5.194, 9.687, 23.611], [4.489, 8.044, 15.911], [6.57, 6.188, 22.149], [3.284, 10.505, 17.456], [7.686, 4.439, 21.87], [7.17, 6.342, 15.769], [2.756, 6.189, 23.675], [3.278, 7.17, 17.237], [6.573, 9.69, 22.148], [1.306, 2.817, 20.066], [7.701, 8.923, 15.332], [8.239, 7.84, 16.959], [6.599, 2.69, 19.937], [3.903, 7.933, 23.239], [1.318, 6.183, 22.152], [8.007, 9.689, 23.676], [5.334, 2.553, 16.692], [-0.056, 6.19, 23.623], [6.57, 2.69, 22.154], [6.63, 7.889, 17.947], [8.481, 4.34, 18.711], [6.074, 9.804, 20.023], [3.785, 8.772, 18.469], [9.404, 6.125, 16.906], [6.406, 6.206, 20.072], [1.239, 0.789, 17.453], [5.292, 3.676, 14.997], [8.006, 2.688, 23.683], [5.194, 6.187, 23.616], [-0.054, 2.686, 23.626], [2.434, 4.435, 21.866], [8.44, 0.763, 13.822], [0.68, 10.511, 15.679], [0.816, 5.482, 16.433], [8.079, 1.637, 15.504], [4.429, 4.391, 13.482], [8.047, 4.754, 11.802], [2.679, 5.609, 16.161], [6.186, 8.884, 13.26], [4.906, 6.153, 13.754], [0.329, 4.327, 15.056], [7.997, 2.735, 18.883], [3.98, 7.003, 10.933], [8.757, 7.846, 13.032], [9.422, 0.436, 16.304], [2.842, 3.515, 14.222], [0.331, 5.31, 13.932], [0.244, 7.838, 13.067], [2.082, 9.35, 16.133], [3.581, 1.536, 15.867], [9.35, 8.544, 18.431], [3.124, 0.771, 19.271], [7.452, 2.419, 17.341], [0.024, 9.352, 14.192], [7.909, 9.439, 13.503], [0.75, 4.244, 17.797]]}, "run_times": ["melt and quench of 2 cells with the learned potential PET-MAD, 64 runs (169 atoms): 2,091 to 5,476 s each on 4 vCPUs (AMD EPYC, Intel Xeon).", "r²SCAN relaxation, 128 runs (169 atoms): 141 to 1,250 s each on 16 vCPUs (AMD EPYC, Intel Xeon).", "HSE06 single point, 4 runs (169 atoms): 439 to 1,078 s each on 16 vCPUs (AMD EPYC, Intel Xeon)."]}